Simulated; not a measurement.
{"formula": "Hf6MnPt2", "space_group": "Amm2", "property": "magnetic ground state among collinear orders", "method": {"name": "r²SCAN", "program": "dft", "known_error": "On metals of V to Ni other than oxides and halides in our tests, it told rightly whether a magnet has a net moment or is an antiferromagnet in 82 of 96, made strong magnets' net moments 14% too large on average, and gave moments to 13 of 22 that have no magnetic order. Its competing phases and elements may have used any of our builds. Put on one zero, their energies agreed within 0.13 meV per atom in nine of ten, but about one magnetic run in fifty ended in another state."}, "notes": ["The moments are spins alone, and a site's is that within a sphere whose radius is about 0.4 of its atom's shortest bond.", "A label such as Hf1 counts that element's sites, in the structure's order.", "The values with spin–orbit coupling rest on a further run, with no atom moved and the spins started along c. All the others leave it out.", "Moments that are too large can reverse the polarisation's sign, as they do in iron.", "In our tests r²SCAN made most magnetic metals' net moments too large, a few by over half. A weak moment can be several times too large, and even a large one may not be real."], "caution": "Some of these results are doubtful; see the notes after them.", "values": {"magnetic_order": "ferrimagnetic", "kind_of_order_is_decided_in_this_method": false, "net_moment_μB_per_formula_unit": 0.05, "magnetisation_T": 0.004, "site_moments_μB": {"Hf1": -0.06, "Hf2": -0.07, "Hf4": -0.06, "Mn": 0.82}, "spin_polarisation_at_fermi_level_percent": -7, "with_spin_orbit": {"sizes_of_spin_moments_μB": {"Mn": 0.81}, "net_spin_moment_μB_per_formula_unit": 0.08}, "without_it_on_the_same_k_points": {"sizes_of_spin_moments_μB": {"Mn": 0.83}, "net_spin_moment_μB_per_formula_unit": 0.06}, "list_of_orders": [{"order": "parallel spins on Mn", "energy_meV_per_magnetic_atom": 0}, {"order": "spins opposed in all of the Mn–Mn pairs at 7.38 Å and half at 7.80 Å", "energy_meV_per_magnetic_atom": 2.7}, {"order": "spins opposed in none of the Mn–Mn pairs at 7.38 Å and all at 7.80 Å (0.6 μB on Mn)", "energy_meV_per_magnetic_atom": 8.1}, {"order": "no moments", "energy_meV_per_magnetic_atom": 9.7}]}, "structure": {"cell": {"a": 3.399, "b": 13.745, "c": 7.383}, "sites": [["Hf", "2a", 0, 0, 0], ["Hf", "2b", 0.5, 0, 0.3604], ["Hf", "4d", 0, 0.1927, 0.3613], ["Hf", "4e", 0.5, 0.1294, 0.7031], ["Mn", "2a", 0, 0, 0.6247], ["Pt", "4e", 0.5, 0.1622, 0.0709]], "relaxed_in": "r²SCAN", "starting_structure": "a calculated one from the Alexandria database"}, "ground_state": {"method": "r²SCAN", "program": "dft", "energy_above_hull_meV_per_atom": 122}, "notes_on_the_results": {"notes": ["By their coarse meshes of k-points, the list's energies can be several meV off.", "The polarisation is averaged over about 0.1 eV, and is negative since it favours the minority spin.", "The magnetic order is undecided, since the lowest states are too close to rank with confidence. The values are for one of them. The sites' moments are largely cancelled by an opposed spin that is spread over the other atoms and between them. DFT often gives a metal weak moments that the real one lacks, so this one's may not be real.", "This is the lowest state found from 13 collinear starts. The list's distances and energies, per Mn, are from rougher runs with fewer k-points, on the structure relaxed from parallel spins. With the full k-points, and relaxed only where that promised a gain, the best other state whose large spins aren't parallel lies 2.7 meV per Mn higher."]}}